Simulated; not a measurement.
{"material": "Au₃Zn on GaP(110)", "family": "metallic compounds on III–V and II–VI semiconductors", "design": {"semiconductor": "GaP", "face": "(110)", "contact": "Au3Zn"}, "name": "Au₃Zn on GaP(110)", "semiconductor": "GaP", "semiconductor_face": "(110)", "contact": "Au3Zn", "contact_structure": "relaxed from COD 1510522", "contact_space_group": "Cmce", "spin": "none, so any magnetic order is left out", "terminating_element": null, "segregated_element": null, "method": "Periodic cells of alternating semiconductor and contact, each with two interfaces and its own orientation of the contact, which takes the strain. The learned potential PET-MAD chose each cell's endings and arrangement. Our DFT code then relaxed all but the semiconductor's middle in r²SCAN (PAW, 480 eV). A barrier joins r²SCAN's Fermi level to the bulk's HSE06 band edges through the electrostatic potential in that middle, with spin–orbit coupling in the valence edge. It and the interface energy are means of the cell's two interfaces. The interface energy is against the bulk semiconductor and the strained contact, whose strain energy is the learned potential's, at the chemical potentials given, which are in the middle of any range that is left free, and against the pure element for any added atoms. That with no reservoir has each cell at the potentials that favour it least, of those that the two crystals allow. A relaxation has settled once its forces are under 0.12 eV/Å and the next step promises under 0.03 eV, or once they are under 0.35 eV/Å and two steps have gained under 0.03 eV.", "check_against_measurements": {"summary": "This method failed its comparison with measurements on such contacts. Against 47 published barriers of cleanly laid contacts on III–V crystals, nearly all pure metals and two on an antimony-covered face, it was 0.30 eV off (root mean square), and 0.19 eV too low on average. The difference between two contacts on one crystal was 0.22 eV off, which is worse than the 0.17 eV of predicting none, though the difference between two semiconductors under one metal did beat that. These compounds, the ordered alloys and interface energies are unchecked. So these values are this method's, and aren't known to be a real contact's.", "properties": {}}, "notes": ["every interface is clean and at 0 K; the search lets the outer 3 to 4 Å of each crystal mix, which for a reactive metal can take up most or all of the contact, as that may be only 11 Å thick", "the search is short and can miss the lowest arrangement, and the barriers have no image lowering or band bending", "the k-mesh is shifted to leave out the zone's centre, so states at a band's very edge aren't sampled; a negative barrier means that the Fermi level lies in the band, and its size is rough", "VASP supplied the band edges' small steps from the k-mesh to the true extrema, and the spin–orbit shift"], "electron_barrier_eV": 1.56, "hole_barrier_eV": 0.68, "hse06_band_gap_eV": 2.23, "interface_energy_J_per_m2": 0.77, "interface_energy_with_no_reservoir_J_per_m2": 0.88, "values_are": "means over the cells", "cells_without_a_result": 0, "barrier_standard_error_eV": 0.08, "barrier_standard_error_is": "from the 0.14 eV by which such a contact's cells usually scatter", "chemical_potentials_against_the_elements_eV": {"Ga": -0.53, "P": -0.53, "Au": -0.1, "Zn": -0.31}, "cells": [{"contact_face": "(100)", "contact_strains_percent": [2.3, -3.9], "area_angstrom2": 63.0, "formula": "Au36Ga42P42Zn16", "electron_barrier_eV": 1.58, "hole_barrier_eV": 0.65, "interface_energy_J_per_m2": 0.76, "rough_electron_barriers_at_the_semiconductors_upper_and_lower_faces_from_the_field_in_its_middle_eV": [1.64, 1.53], "k_mesh": [6, 2, 1], "largest_force_eV_per_angstrom": 0.032, "relaxation_settled": true, "thickest_mixed_layer_angstrom": 0.0, "contact_atoms": 52, "contact_atoms_over_3.6_angstrom_from_the_semiconductors": 39, "structure_from_the_learned_potential": {"lattice_angstrom": [[0.0, 5.45, 0.0], [-11.561, 0.0, 0.0], [0.983, -2.173, 41.855]], "species": ["Zn", "Au", "Au", "Au", "Au", "Au", "Au", "Au", "Au", "Zn", "Au", "Au", "Au", "Zn", "Zn", "P", "Ga", "Ga", "Ga", "P", "P", "P", "P", "P", "Ga", "Ga", "Ga", "Ga", "Ga", "Ga", "P", "P", "P", "Ga", "P", "Ga", "P", "Ga", "P", "Ga", "P", "Ga", "P", "Ga", "P", "Ga", "P", "Ga", "P", "Ga", "P", "Ga", "P", "Ga", "P", "Ga", "P", "Ga", "P", "Ga", "P", "Ga", "P", "Ga", "P", "Ga", "P", "Ga", "P", "Ga", "P", "Ga", "P", "Ga", "P", "P", "P", "P", "Ga", "Ga", "Ga", "Ga", "Ga", "Ga", "P", "P", "P", "P", "Ga", "Ga", "P", "P", "Ga", "Ga", "P", "P", "Ga", "Ga", "P", "Zn", "Zn", "Zn", "Au", "Au", "Au", "Zn", "Au", "Au", "Au", "Au", "Au", "Au", "Zn", "Zn", "Zn", "Zn", "Au", "Au", "Au", "Au", "Au", "Au", "Au", "Au", "Au", "Au", "Au", "Au", "Au", "Au", "Au", "Au", "Zn", "Zn", "Zn", "Zn"], "cartesian_positions_angstrom": [[-5.265, 0.825, -16.022], [-11.163, 0.839, -15.956], [-2.612, 0.897, -16.089], [-7.991, 0.783, -15.934], [-5.279, 3.606, -15.959], [-2.393, 3.658, -15.908], [-11.067, 3.582, -15.653], [-8.14, 3.544, -15.557], [-6.313, 1.884, -13.86], [-3.776, 2.467, -13.861], [-1.244, 1.919, -13.832], [-9.631, 1.754, -13.767], [-4.017, 5.233, -13.834], [-11.342, 5.237, -13.505], [-7.882, 5.29, -13.449], [-3.854, 4.128, -11.665], [-1.896, 2.77, -11.56], [-5.78, 2.752, -11.542], [-9.626, 2.708, -11.48], [-11.525, 4.108, -11.502], [-7.716, 4.088, -11.497], [-1.924, 1.37, -9.666], [-5.77, 1.356, -9.654], [-9.622, 1.353, -9.584], [-3.843, 5.454, -9.681], [0.008, 5.475, -9.604], [-7.698, 5.458, -9.597], [-5.764, 2.723, -7.72], [-1.928, 2.723, -7.724], [-9.63, 2.742, -7.687], [-3.846, 4.096, -7.736], [-0.006, 4.09, -7.696], [-7.691, 4.084, -7.688], [-0.002, 0.003, -5.777], [-1.928, 1.366, -5.786], [-7.699, 0.005, -5.775], [-9.632, 1.362, -5.771], [-3.85, -0.003, -5.791], [-5.772, 1.366, -5.784], [-9.634, 2.725, -3.854], [0.0, 4.088, -3.854], [-5.781, 2.725, -3.854], [-7.708, 4.088, -3.854], [-1.927, 2.725, -3.854], [-3.854, 4.088, -3.854], [-7.708, 0.0, -1.927], [-9.634, 1.362, -1.927], [-3.854, 0.0, -1.927], [-5.781, 1.362, -1.927], [0.0, 0.0, -1.927], [-1.927, 1.362, -1.927], [-5.781, 2.725, 0.0], [-7.708, 4.088, 0.0], [-1.927, 2.725, 0.0], [-3.854, 4.088, 0.0], [-9.634, 2.725, 0.0], [0.0, 4.088, 0.0], [-3.854, 0.0, 1.927], [-5.781, 1.362, 1.927], [0.0, 0.0, 1.927], [-1.927, 1.362, 1.927], [-7.708, 0.0, 1.927], [-9.634, 1.362, 1.927], [-1.927, 2.725, 3.854], [-3.854, 4.088, 3.854], [-9.634, 2.725, 3.854], [0.0, 4.088, 3.854], [-5.781, 2.725, 3.854], [-7.708, 4.088, 3.854], [-0.005, 0.002, 5.778], [-1.934, 1.36, 5.775], [-7.709, -0.003, 5.787], [-9.636, 1.36, 5.773], [-3.86, -0.003, 5.788], [-5.784, 1.362, 5.779], [-0.008, 4.079, 7.692], [-7.712, 4.085, 7.716], [-3.864, 4.085, 7.719], [-9.636, 2.722, 7.699], [-1.939, 2.722, 7.703], [-5.787, 2.72, 7.71], [-0.011, 5.45, 9.614], [-3.874, 5.442, 9.665], [-7.707, 5.443, 9.66], [-1.948, 1.352, 9.616], [-9.636, 1.351, 9.611], [-5.791, 1.366, 9.637], [-0.015, 4.042, 11.504], [-1.966, 2.716, 11.536], [-9.621, 2.722, 11.524], [-3.873, 4.091, 11.612], [-7.716, 4.097, 11.607], [-5.796, 2.719, 11.572], [-0.013, 5.461, 13.343], [-9.657, 1.368, 13.444], [-1.938, 1.359, 13.458], [-3.878, 5.44, 13.58], [-7.719, 5.448, 13.579], [-5.796, 1.369, 13.498], [-1.664, 2.706, 15.319], [-10.0, 2.725, 15.278], [-5.761, 2.648, 15.433], [-0.038, 4.705, 15.692], [-7.855, 4.138, 15.726], [-3.722, 4.225, 15.794], [-5.837, 5.283, 16.778], [-7.366, 1.845, 17.442], [-4.222, 1.777, 17.399], [-1.425, 1.247, 17.515], [-10.142, 1.241, 17.446], [-9.87, 3.973, 17.73], [-1.686, 3.991, 17.772], [0.014, 2.659, 19.461], [-5.809, 2.802, 19.318], [-3.282, 5.418, 19.293], [-8.648, 5.528, 19.485], [-2.974, 2.656, 19.766], [-8.592, 2.752, 19.832], [0.065, 5.415, 19.731], [-5.975, 5.441, 19.411], [-1.085, 1.788, 21.785], [-6.843, 1.721, 21.732], [-10.514, 3.678, 21.774], [-4.886, 3.774, 21.557], [-1.897, 4.536, 21.596], [-7.65, 4.512, 21.873], [-9.736, 0.965, 21.87], [-4.053, 0.992, 21.681], [-0.028, 5.439, 23.77], [-5.636, 5.406, 23.817], [-3.096, 2.923, 23.655], [-8.626, 2.718, 23.895], [0.073, 2.679, 24.055], [-5.834, 2.647, 23.976], [-2.786, 5.682, 23.872], [-8.57, 5.515, 24.209]]}, "structure_relaxed_in_r2scan": {"lattice_angstrom": [[0.0, 5.45, 0.0], [-11.561, 0.0, 0.0], [0.976, -2.176, 41.835]], "species": ["Zn", "Au", "Au", "Au", "Au", "Au", "Au", "Au", "Au", "Zn", "Au", "Au", "Au", "Zn", "Zn", "P", "Ga", "Ga", "Ga", "P", "P", "P", "P", "P", "Ga", "Ga", "Ga", "Ga", "Ga", "Ga", "P", "P", "P", "Ga", "P", "Ga", "P", "Ga", "P", "Ga", "P", "Ga", "P", "Ga", "P", "Ga", "P", "Ga", "P", "Ga", "P", "Ga", "P", "Ga", "P", "Ga", "P", "Ga", "P", "Ga", "P", "Ga", "P", "Ga", "P", "Ga", "P", "Ga", "P", "Ga", "P", "Ga", "P", "Ga", "P", "P", "P", "P", "Ga", "Ga", "Ga", "Ga", "Ga", "Ga", "P", "P", "P", "P", "Ga", "Ga", "P", "P", "Ga", "Ga", "P", "P", "Ga", "Ga", "P", "Zn", "Zn", "Zn", "Au", "Au", "Au", "Zn", "Au", "Au", "Au", "Au", "Au", "Au", "Zn", "Zn", "Zn", "Zn", "Au", "Au", "Au", "Au", "Au", "Au", "Au", "Au", "Au", "Au", "Au", "Au", "Au", "Au", "Au", "Au", "Zn", "Zn", "Zn", "Zn"], "cartesian_positions_angstrom": [[-5.252, 0.808, -16.054], [-11.183, 0.822, -15.954], [-2.599, 0.864, -16.09], [-7.979, 0.776, -15.929], [-5.258, 3.598, -15.966], [-2.373, 3.628, -15.901], [-11.051, 3.576, -15.63], [-8.129, 3.538, -15.553], [-6.302, 1.871, -13.875], [-3.765, 2.468, -13.845], [-1.234, 1.896, -13.815], [-9.656, 1.741, -13.777], [-4.006, 5.225, -13.824], [-11.334, 5.186, -13.514], [-7.888, 5.28, -13.456], [-3.867, 4.148, -11.654], [-1.907, 2.787, -11.565], [-5.794, 2.76, -11.56], [-9.64, 2.693, -11.496], [-11.532, 4.112, -11.498], [-7.735, 4.089, -11.508], [-1.934, 1.38, -9.669], [-5.776, 1.368, -9.661], [-9.628, 1.356, -9.582], [-3.852, 5.468, -9.664], [-0.0, 5.481, -9.606], [-7.704, 5.46, -9.607], [-5.77, 2.729, -7.72], [-1.932, 2.731, -7.722], [-9.632, 2.749, -7.688], [-3.851, 4.099, -7.732], [-0.009, 4.096, -7.697], [-7.694, 4.091, -7.691], [-0.004, 0.006, -5.774], [-1.93, 1.369, -5.789], [-7.7, 0.008, -5.773], [-9.633, 1.364, -5.776], [-3.852, 0.0, -5.786], [-5.774, 1.368, -5.787], [-9.634, 2.725, -3.854], [0.0, 4.088, -3.854], [-5.781, 2.725, -3.854], [-7.708, 4.088, -3.854], [-1.927, 2.725, -3.854], [-3.854, 4.088, -3.854], [-7.708, 0.0, -1.927], [-9.634, 1.362, -1.927], [-3.854, 0.0, -1.927], [-5.781, 1.362, -1.927], [0.0, 0.0, -1.927], [-1.927, 1.362, -1.927], [-5.781, 2.725, 0.0], [-7.708, 4.088, 0.0], [-1.927, 2.725, 0.0], [-3.854, 4.088, 0.0], [-9.634, 2.725, 0.0], [0.0, 4.088, 0.0], [-3.854, 0.0, 1.927], [-5.781, 1.362, 1.927], [0.0, 0.0, 1.927], [-1.927, 1.362, 1.927], [-7.708, 0.0, 1.927], [-9.634, 1.362, 1.927], [-1.927, 2.725, 3.854], [-3.854, 4.088, 3.854], [-9.634, 2.725, 3.854], [0.0, 4.088, 3.854], [-5.781, 2.725, 3.854], [-7.708, 4.088, 3.854], [-0.004, 0.001, 5.779], [-1.933, 1.361, 5.777], [-7.708, -0.003, 5.789], [-9.634, 1.36, 5.776], [-3.858, -0.004, 5.79], [-5.783, 1.361, 5.781], [-0.005, 4.083, 7.698], [-7.707, 4.088, 7.724], [-3.862, 4.088, 7.726], [-9.633, 2.725, 7.701], [-1.937, 2.724, 7.704], [-5.785, 2.722, 7.712], [-0.007, 5.456, 9.618], [-3.869, 5.451, 9.666], [-7.703, 5.453, 9.661], [-1.942, 1.358, 9.625], [-9.631, 1.358, 9.619], [-5.786, 1.374, 9.648], [-0.007, 4.052, 11.513], [-1.958, 2.727, 11.543], [-9.613, 2.732, 11.531], [-3.868, 4.104, 11.619], [-7.706, 4.109, 11.614], [-5.788, 2.729, 11.585], [-0.002, 5.468, 13.36], [-9.648, 1.376, 13.445], [-1.924, 1.374, 13.464], [-3.862, 5.466, 13.58], [-7.708, 5.469, 13.58], [-5.784, 1.391, 13.521], [-1.64, 2.703, 15.326], [-10.004, 2.715, 15.28], [-5.77, 2.727, 15.42], [-0.027, 4.688, 15.704], [-7.885, 4.185, 15.755], [-3.692, 4.279, 15.819], [-5.843, 5.245, 16.807], [-7.382, 1.8, 17.44], [-4.254, 1.765, 17.376], [-1.451, 1.226, 17.52], [-10.163, 1.2, 17.413], [-9.856, 3.922, 17.742], [-1.668, 3.962, 17.777], [0.021, 2.644, 19.447], [-5.836, 2.811, 19.293], [-3.249, 5.414, 19.264], [-8.626, 5.509, 19.449], [-3.011, 2.671, 19.755], [-8.594, 2.724, 19.873], [0.102, 5.414, 19.721], [-5.966, 5.437, 19.434], [-1.094, 1.778, 21.742], [-6.818, 1.7, 21.728], [-10.524, 3.671, 21.777], [-4.9, 3.758, 21.548], [-1.869, 4.523, 21.579], [-7.657, 4.516, 21.87], [-9.733, 0.954, 21.893], [-4.034, 0.953, 21.651], [-0.042, 5.432, 23.762], [-5.635, 5.406, 23.796], [-3.096, 2.906, 23.595], [-8.614, 2.717, 23.878], [0.082, 2.654, 24.038], [-5.838, 2.648, 23.958], [-2.781, 5.678, 23.856], [-8.584, 5.506, 24.222]]}}, {"contact_face": "(100)", "contact_strains_percent": [2.0, -3.5], "area_angstrom2": 63.0, "formula": "Au38Ga42P42Zn16", "electron_barrier_eV": 1.51, "hole_barrier_eV": 0.72, "interface_energy_J_per_m2": 0.82, "rough_electron_barriers_at_the_semiconductors_upper_and_lower_faces_from_the_field_in_its_middle_eV": [1.61, 1.42], "k_mesh": [6, 2, 1], "largest_force_eV_per_angstrom": 0.049, "relaxation_settled": true, "thickest_mixed_layer_angstrom": 0.0, "contact_atoms": 54, "contact_atoms_over_3.6_angstrom_from_the_semiconductors": 40, "structure_from_the_learned_potential": {"lattice_angstrom": [[0.0, 5.45, 0.0], [-11.561, 0.0, 0.0], [1.996, 0.04, 42.278]], "species": ["Au", "Au", "Au", "Au", "Au", "Au", "Au", "Au", "Zn", "Zn", "Zn", "Au", "Zn", "Au", "Au", "Au", "P", "P", "P", "Ga", "Ga", "Ga", "Ga", "Ga", "Ga", "P", "P", "P", "P", "P", "P", "Ga", "Ga", "Ga", "Ga", "Ga", "Ga", "P", "P", "P", "Ga", "P", "Ga", "P", "Ga", "P", "Ga", "P", "Ga", "P", "Ga", "P", "Ga", "P", "Ga", "P", "Ga", "P", "Ga", "P", "Ga", "P", "Ga", "P", "Ga", "P", "Ga", "P", "Ga", "P", "Ga", "P", "Ga", "P", "Ga", "P", "Ga", "P", "Ga", "P", "Ga", "P", "P", "P", "P", "Ga", "Ga", "Ga", "Ga", "Ga", "Ga", "P", "P", "P", "P", "Ga", "P", "P", "Ga", "Ga", "Zn", "Zn", "Zn", "Au", "Au", "Au", "Au", "Zn", "Au", "Au", "Au", "Au", "Au", "Au", "Zn", "Zn", "Zn", "Zn", "Au", "Au", "Au", "Au", "Au", "Au", "Au", "Au", "Au", "Au", "Au", "Au", "Au", "Au", "Au", "Au", "Zn", "Zn", "Zn", "Zn"], "cartesian_positions_angstrom": [[-7.848, 3.333, -18.087], [-10.706, 3.49, -18.11], [-2.06, 3.515, -17.976], [-10.793, 0.794, -18.026], [-7.873, 0.631, -18.024], [-4.938, 0.688, -17.808], [-4.973, 3.408, -17.778], [-2.061, 0.833, -17.811], [-3.259, 4.911, -16.049], [-6.565, 1.824, -15.996], [-9.605, 5.154, -15.969], [-0.472, 4.401, -15.758], [-2.108, 2.375, -15.568], [-9.338, 2.43, -15.733], [-7.165, 4.537, -15.646], [-4.712, 3.33, -14.809], [-5.704, 1.458, -13.5], [-1.964, 1.321, -13.507], [-9.632, 1.392, -13.577], [-0.006, 5.442, -13.536], [-3.894, 5.381, -13.419], [-7.678, 5.536, -13.417], [-1.927, 2.719, -11.586], [-9.626, 2.742, -11.622], [-5.764, 2.747, -11.508], [0.004, 4.086, -11.606], [-7.687, 4.101, -11.557], [-3.84, 4.09, -11.473], [-9.626, 1.376, -9.673], [-1.906, 1.374, -9.638], [-5.778, 1.358, -9.608], [0.011, 5.45, -9.665], [-7.707, 5.457, -9.622], [-3.831, 5.474, -9.582], [-9.634, 2.722, -7.726], [-1.91, 2.733, -7.71], [-5.777, 2.73, -7.695], [-11.549, 4.098, -7.721], [-7.709, 4.086, -7.703], [-3.844, 4.087, -7.679], [0.008, 0.0, -5.786], [-1.916, 1.366, -5.782], [-7.709, 0.001, -5.78], [-9.632, 1.367, -5.788], [-3.846, 0.008, -5.77], [-5.78, 1.361, -5.774], [-9.634, 2.725, -3.854], [0.0, 4.088, -3.854], [-5.781, 2.725, -3.854], [-7.708, 4.088, -3.854], [-1.927, 2.725, -3.854], [-3.854, 4.088, -3.854], [-7.708, 0.0, -1.927], [-9.634, 1.362, -1.927], [-3.854, 0.0, -1.927], [-5.781, 1.362, -1.927], [0.0, 0.0, -1.927], [-1.927, 1.362, -1.927], [-5.781, 2.725, 0.0], [-7.708, 4.088, 0.0], [-1.927, 2.725, 0.0], [-3.854, 4.088, 0.0], [-9.634, 2.725, 0.0], [0.0, 4.088, 0.0], [-3.854, 0.0, 1.927], [-5.781, 1.362, 1.927], [0.0, 0.0, 1.927], [-1.927, 1.362, 1.927], [-7.708, 0.0, 1.927], [-9.634, 1.362, 1.927], [-1.927, 2.725, 3.854], [-3.854, 4.088, 3.854], [-9.634, 2.725, 3.854], [0.0, 4.088, 3.854], [-5.781, 2.725, 3.854], [-7.708, 4.088, 3.854], [-0.002, 0.004, 5.78], [-1.932, 1.361, 5.775], [-7.708, -0.001, 5.785], [-9.634, 1.362, 5.776], [-3.858, -0.0, 5.784], [-5.783, 1.363, 5.783], [-0.007, 4.085, 7.691], [-3.863, 4.087, 7.704], [-7.709, 4.089, 7.707], [-9.638, 2.729, 7.707], [-1.934, 2.727, 7.706], [-5.786, 2.721, 7.723], [-0.009, 5.446, 9.616], [-3.862, 5.448, 9.633], [-7.716, 5.45, 9.638], [-9.643, 1.352, 9.623], [-1.936, 1.354, 9.624], [-5.788, 1.361, 9.66], [-11.571, 4.08, 11.527], [-9.656, 2.707, 11.547], [-7.731, 4.091, 11.563], [-3.849, 4.109, 11.567], [-1.935, 2.721, 11.541], [-5.782, 2.771, 11.562], [-11.582, 5.324, 13.475], [-3.883, 5.394, 13.504], [-7.702, 5.28, 13.554], [-9.662, 1.585, 13.762], [-1.914, 1.648, 13.78], [-5.804, 1.683, 13.814], [-1.658, 4.0, 15.272], [-4.061, 3.037, 15.321], [-7.763, 3.07, 15.331], [-10.493, 3.737, 15.468], [-5.767, 4.927, 15.522], [-0.055, 1.048, 15.923], [-8.562, 0.409, 16.012], [-3.252, 0.678, 16.064], [-10.308, 4.934, 17.806], [-4.539, 4.976, 17.97], [-1.68, 2.303, 17.558], [-7.268, 1.966, 17.724], [-1.508, 4.952, 18.012], [-7.188, 4.635, 18.07], [-10.021, 2.195, 17.944], [-4.57, 2.292, 17.9], [-11.249, 3.878, 20.023], [-5.388, 3.806, 20.179], [-9.12, 0.333, 20.055], [-3.299, 0.356, 20.165], [-0.449, 1.174, 20.019], [-6.192, 1.114, 20.03], [-8.373, 3.038, 20.086], [-2.523, 3.081, 19.95], [-10.278, 2.114, 22.085], [-4.25, 2.096, 22.132], [-7.262, 4.837, 22.034], [-1.48, 4.824, 22.155], [-10.226, 4.881, 22.352], [-4.294, 4.807, 22.46], [-7.284, 2.073, 22.31], [-1.526, 2.114, 22.398]]}, "structure_relaxed_in_r2scan": {"lattice_angstrom": [[0.0, 5.45, 0.0], [-11.561, 0.0, 0.0], [2.022, 0.03, 42.247]], "species": ["Au", "Au", "Au", "Au", "Au", "Au", "Au", "Au", "Zn", "Zn", "Zn", "Au", "Zn", "Au", "Au", "Au", "P", "P", "P", "Ga", "Ga", "Ga", "Ga", "Ga", "Ga", "P", "P", "P", "P", "P", "P", "Ga", "Ga", "Ga", "Ga", "Ga", "Ga", "P", "P", "P", "Ga", "P", "Ga", "P", "Ga", "P", "Ga", "P", "Ga", "P", "Ga", "P", "Ga", "P", "Ga", "P", "Ga", "P", "Ga", "P", "Ga", "P", "Ga", "P", "Ga", "P", "Ga", "P", "Ga", "P", "Ga", "P", "Ga", "P", "Ga", "P", "Ga", "P", "Ga", "P", "Ga", "P", "P", "P", "P", "Ga", "Ga", "Ga", "Ga", "Ga", "Ga", "P", "P", "P", "P", "Ga", "P", "P", "Ga", "Ga", "Zn", "Zn", "Zn", "Au", "Au", "Au", "Au", "Zn", "Au", "Au", "Au", "Au", "Au", "Au", "Zn", "Zn", "Zn", "Zn", "Au", "Au", "Au", "Au", "Au", "Au", "Au", "Au", "Au", "Au", "Au", "Au", "Au", "Au", "Au", "Au", "Zn", "Zn", "Zn", "Zn"], "cartesian_positions_angstrom": [[-7.864, 3.317, -18.103], [-10.7, 3.477, -18.128], [-2.088, 3.521, -17.962], [-10.784, 0.776, -18.034], [-7.882, 0.617, -18.033], [-4.924, 0.675, -17.863], [-5.001, 3.402, -17.758], [-2.052, 0.833, -17.777], [-3.304, 4.897, -16.059], [-6.539, 1.772, -16.033], [-9.613, 5.15, -15.935], [-0.494, 4.436, -15.8], [-2.095, 2.376, -15.57], [-9.324, 2.41, -15.737], [-7.161, 4.526, -15.66], [-4.755, 3.32, -14.783], [-5.701, 1.448, -13.472], [-1.963, 1.312, -13.52], [-9.627, 1.411, -13.568], [0.008, 5.43, -13.567], [-3.894, 5.368, -13.433], [-7.68, 5.535, -13.44], [-1.925, 2.715, -11.596], [-9.622, 2.757, -11.616], [-5.759, 2.75, -11.501], [0.004, 4.09, -11.618], [-7.681, 4.108, -11.567], [-3.832, 4.094, -11.474], [-9.626, 1.376, -9.681], [-1.903, 1.376, -9.645], [-5.774, 1.361, -9.605], [0.012, 5.448, -9.671], [-7.705, 5.46, -9.628], [-3.828, 5.475, -9.582], [-9.632, 2.721, -7.728], [-1.907, 2.734, -7.712], [-5.777, 2.735, -7.691], [-11.547, 4.098, -7.725], [-7.709, 4.089, -7.708], [-3.842, 4.087, -7.682], [0.008, -0.0, -5.784], [-1.917, 1.367, -5.785], [-7.709, 0.002, -5.779], [-9.632, 1.368, -5.79], [-3.846, 0.007, -5.769], [-5.779, 1.362, -5.776], [-9.634, 2.725, -3.854], [0.0, 4.088, -3.854], [-5.781, 2.725, -3.854], [-7.708, 4.088, -3.854], [-1.927, 2.725, -3.854], [-3.854, 4.088, -3.854], [-7.708, 0.0, -1.927], [-9.634, 1.362, -1.927], [-3.854, 0.0, -1.927], [-5.781, 1.362, -1.927], [0.0, 0.0, -1.927], [-1.927, 1.362, -1.927], [-5.781, 2.725, 0.0], [-7.708, 4.088, 0.0], [-1.927, 2.725, 0.0], [-3.854, 4.088, 0.0], [-9.634, 2.725, 0.0], [0.0, 4.088, 0.0], [-3.854, 0.0, 1.927], [-5.781, 1.362, 1.927], [0.0, 0.0, 1.927], [-1.927, 1.362, 1.927], [-7.708, 0.0, 1.927], [-9.634, 1.362, 1.927], [-1.927, 2.725, 3.854], [-3.854, 4.088, 3.854], [-9.634, 2.725, 3.854], [0.0, 4.088, 3.854], [-5.781, 2.725, 3.854], [-7.708, 4.088, 3.854], [-0.003, 0.004, 5.777], [-1.932, 1.362, 5.78], [-7.709, -0.0, 5.784], [-9.635, 1.364, 5.784], [-3.86, 0.0, 5.783], [-5.785, 1.365, 5.789], [-0.007, 4.088, 7.695], [-3.864, 4.089, 7.71], [-7.71, 4.091, 7.714], [-9.639, 2.73, 7.715], [-1.936, 2.73, 7.708], [-5.787, 2.725, 7.727], [-0.015, 5.451, 9.619], [-3.864, 5.454, 9.637], [-7.715, 5.454, 9.645], [-9.644, 1.353, 9.637], [-1.942, 1.359, 9.628], [-5.789, 1.368, 9.672], [-11.582, 4.064, 11.512], [-9.659, 2.712, 11.562], [-7.737, 4.097, 11.569], [-3.85, 4.122, 11.574], [-1.951, 2.715, 11.552], [-5.778, 2.785, 11.572], [-11.559, 5.309, 13.441], [-3.924, 5.433, 13.489], [-7.688, 5.266, 13.565], [-9.661, 1.584, 13.773], [-1.888, 1.628, 13.786], [-5.833, 1.742, 13.849], [-1.653, 4.002, 15.265], [-4.042, 3.046, 15.352], [-7.798, 3.076, 15.407], [-10.504, 3.752, 15.447], [-5.766, 4.903, 15.482], [-0.041, 1.036, 15.917], [-8.56, 0.411, 16.023], [-3.264, 0.674, 16.053], [-10.313, 4.948, 17.801], [-4.564, 4.985, 17.954], [-1.643, 2.281, 17.576], [-7.244, 1.952, 17.732], [-1.542, 4.936, 18.012], [-7.19, 4.624, 18.088], [-10.038, 2.211, 17.934], [-4.534, 2.3, 17.916], [-11.228, 3.878, 19.998], [-5.374, 3.804, 20.172], [-9.111, 0.33, 20.052], [-3.294, 0.344, 20.151], [-0.434, 1.175, 19.991], [-6.16, 1.118, 20.004], [-8.376, 3.018, 20.083], [-2.504, 3.067, 19.958], [-10.286, 2.113, 22.088], [-4.226, 2.094, 22.111], [-7.252, 4.842, 22.004], [-1.443, 4.829, 22.099], [-10.225, 4.878, 22.346], [-4.277, 4.791, 22.44], [-7.27, 2.057, 22.268], [-1.51, 2.123, 22.396]]}}, {"contact_face": "(310)", "contact_strains_percent": [-2.7, -3.5], "area_angstrom2": 63.0, "formula": "Au42Ga39P39Zn15", "electron_barrier_eV": 1.58, "hole_barrier_eV": 0.66, "interface_energy_J_per_m2": 0.74, "k_mesh": [6, 2, 1], "largest_force_eV_per_angstrom": 0.047, "relaxation_settled": true, "thickest_mixed_layer_angstrom": 0.0, "contact_atoms": 57, "contact_atoms_over_3.6_angstrom_from_the_semiconductors": 41, "structure_from_the_learned_potential": {"lattice_angstrom": [[0.0, 5.45, 0.0], [-11.561, 0.0, 0.0], [-1.104, 0.093, 40.806]], "species": ["Zn", "Au", "Au", "Zn", "Au", "Au", "Zn", "Au", "Au", "Zn", "Au", "Au", "Au", "Au", "Ga", "Ga", "Ga", "P", "P", "P", "P", "P", "P", "Ga", "Ga", "Ga", "Ga", "Ga", "Ga", "P", "P", "P", "Ga", "P", "Ga", "P", "Ga", "P", "Ga", "P", "Ga", "P", "Ga", "P", "Ga", "P", "Ga", "P", "Ga", "P", "Ga", "P", "Ga", "P", "Ga", "P", "Ga", "P", "Ga", "P", "Ga", "P", "Ga", "P", "Ga", "P", "Ga", "P", "Ga", "P", "Ga", "P", "Ga", "P", "P", "P", "P", "Ga", "Ga", "Ga", "Ga", "Ga", "Ga", "P", "P", "P", "P", "P", "Ga", "Ga", "P", "Ga", "Au", "Au", "Zn", "Au", "Au", "Zn", "Au", "Au", "Au", "Zn", "Au", "Au", "Zn", "Au", "Zn", "Au", "Au", "Au", "Au", "Zn", "Au", "Au", "Zn", "Au", "Au", "Au", "Au", "Zn", "Au", "Au", "Zn", "Au", "Au", "Au", "Au", "Zn", "Au", "Au", "Zn", "Au", "Au", "Au", "Au"], "cartesian_positions_angstrom": [[-3.01, 1.073, -16.218], [-5.308, 2.421, -16.261], [-5.377, 5.148, -15.879], [-7.783, 1.035, -15.702], [-10.197, 4.878, -15.485], [-7.718, 3.676, -15.317], [-1.188, 4.701, -14.752], [-9.964, 2.319, -14.316], [-1.501, 2.153, -14.113], [-3.939, 3.017, -14.091], [-5.94, 1.471, -13.649], [-3.415, 0.102, -13.62], [-8.425, 0.314, -13.205], [-11.282, 0.368, -12.966], [-9.575, 2.672, -11.62], [-1.905, 2.761, -11.565], [-5.804, 2.832, -11.583], [-3.821, 4.161, -11.637], [-7.732, 4.17, -11.584], [-11.511, 4.045, -11.467], [-5.792, 1.402, -9.674], [-1.906, 1.354, -9.667], [-9.618, 1.363, -9.628], [-3.857, 5.5, -9.66], [-7.708, 5.447, -9.609], [-11.532, 5.439, -9.572], [-1.929, 2.731, -7.733], [-9.622, 2.738, -7.709], [-5.773, 2.728, -7.718], [-3.854, 4.102, -7.739], [-7.692, 4.093, -7.684], [-11.559, 4.083, -7.662], [0.0, 0.01, -5.766], [-1.932, 1.37, -5.791], [-7.702, 0.008, -5.772], [-9.629, 1.366, -5.779], [-3.849, -0.003, -5.791], [-5.772, 1.367, -5.783], [-9.634, 2.725, -3.854], [0.0, 4.088, -3.854], [-5.781, 2.725, -3.854], [-7.708, 4.088, -3.854], [-1.927, 2.725, -3.854], [-3.854, 4.088, -3.854], [-7.708, 0.0, -1.927], [-9.634, 1.362, -1.927], [-3.854, 0.0, -1.927], [-5.781, 1.362, -1.927], [0.0, 0.0, -1.927], [-1.927, 1.362, -1.927], [-5.781, 2.725, 0.0], [-7.708, 4.088, 0.0], [-1.927, 2.725, 0.0], [-3.854, 4.088, 0.0], [-9.634, 2.725, 0.0], [0.0, 4.088, 0.0], [-3.854, 0.0, 1.927], [-5.781, 1.362, 1.927], [0.0, 0.0, 1.927], [-1.927, 1.362, 1.927], [-7.708, 0.0, 1.927], [-9.634, 1.362, 1.927], [-1.927, 2.725, 3.854], [-3.854, 4.088, 3.854], [-9.634, 2.725, 3.854], [0.0, 4.088, 3.854], [-5.781, 2.725, 3.854], [-7.708, 4.088, 3.854], [-0.012, 0.004, 5.779], [-1.94, 1.366, 5.786], [-7.7, 0.004, 5.776], [-9.638, 1.356, 5.764], [-3.86, -0.008, 5.793], [-5.775, 1.366, 5.795], [-11.579, 4.083, 7.689], [-7.702, 4.072, 7.673], [-3.869, 4.094, 7.734], [-1.94, 2.722, 7.73], [-9.647, 2.732, 7.682], [-5.782, 2.716, 7.745], [-11.562, 5.423, 9.627], [-3.872, 5.49, 9.651], [-7.71, 5.424, 9.59], [-1.928, 1.354, 9.664], [-9.637, 1.319, 9.562], [-5.813, 1.39, 9.718], [-11.528, 4.022, 11.524], [-3.837, 4.144, 11.608], [-1.914, 2.719, 11.584], [-9.584, 2.633, 11.498], [-7.785, 4.162, 11.576], [-5.811, 2.85, 11.627], [-4.178, 0.322, 13.345], [-8.585, 0.508, 12.984], [-11.233, 5.162, 13.512], [-1.767, 1.573, 13.805], [-10.51, 2.127, 13.991], [-3.741, 3.31, 14.211], [-6.073, 2.197, 14.148], [-6.5, 4.894, 14.645], [-9.118, 4.134, 15.274], [-8.32, 1.522, 15.417], [-0.253, 3.899, 15.72], [-2.737, 5.169, 15.97], [-0.371, 1.121, 16.031], [-2.751, 2.412, 16.473], [-5.064, 1.092, 16.447], [-5.046, 3.913, 16.934], [-7.615, 4.993, 17.369], [-7.136, 2.274, 17.673], [-9.79, 1.287, 17.654], [-9.944, 3.944, 17.969], [-0.679, 5.291, 18.372], [-0.662, 2.579, 18.413], [-2.974, 4.022, 18.734], [-3.044, 1.244, 19.15], [-5.638, 5.713, 19.229], [-5.156, 2.973, 19.813], [-7.779, 3.946, 20.024], [-7.974, 1.23, 20.118], [-10.262, 5.294, 20.47], [-10.282, 2.564, 20.464], [-1.015, 1.151, 20.943], [-1.159, 3.9, 21.174], [-3.753, 4.91, 21.343], [-3.253, 2.194, 22.016], [-5.892, 1.194, 22.006], [-6.045, 3.95, 22.293], [-8.35, 5.313, 22.666], [-8.406, 2.591, 22.593], [-10.689, 3.972, 22.952], [-10.841, 1.274, 23.174], [-1.88, 5.673, 23.475], [-1.314, 2.897, 24.192], [-3.995, 3.914, 24.217]]}, "structure_relaxed_in_r2scan": {"lattice_angstrom": [[0.0, 5.45, 0.0], [-11.561, 0.0, 0.0], [-1.033, 0.1, 40.733]], "species": ["Zn", "Au", "Au", "Zn", "Au", "Au", "Zn", "Au", "Au", "Zn", "Au", "Au", "Au", "Au", "Ga", "Ga", "Ga", "P", "P", "P", "P", "P", "P", "Ga", "Ga", "Ga", "Ga", "Ga", "Ga", "P", "P", "P", "Ga", "P", "Ga", "P", "Ga", "P", "Ga", "P", "Ga", "P", "Ga", "P", "Ga", "P", "Ga", "P", "Ga", "P", "Ga", "P", "Ga", "P", "Ga", "P", "Ga", "P", "Ga", "P", "Ga", "P", "Ga", "P", "Ga", "P", "Ga", "P", "Ga", "P", "Ga", "P", "Ga", "P", "P", "P", "P", "Ga", "Ga", "Ga", "Ga", "Ga", "Ga", "P", "P", "P", "P", "P", "Ga", "Ga", "P", "Ga", "Au", "Au", "Zn", "Au", "Au", "Zn", "Au", "Au", "Au", "Zn", "Au", "Au", "Zn", "Au", "Zn", "Au", "Au", "Au", "Au", "Zn", "Au", "Au", "Zn", "Au", "Au", "Au", "Au", "Zn", "Au", "Au", "Zn", "Au", "Au", "Au", "Au", "Zn", "Au", "Au", "Zn", "Au", "Au", "Au", "Au"], "cartesian_positions_angstrom": [[-3.06, 1.069, -16.209], [-5.322, 2.389, -16.27], [-5.39, 5.117, -15.845], [-7.788, 1.022, -15.723], [-10.182, 4.896, -15.459], [-7.707, 3.65, -15.242], [-1.218, 4.677, -14.687], [-9.974, 2.294, -14.337], [-1.503, 2.088, -14.102], [-3.951, 3.036, -14.087], [-5.951, 1.485, -13.651], [-3.468, 0.126, -13.567], [-8.402, 0.286, -13.201], [-11.24, 0.341, -12.932], [-9.57, 2.645, -11.69], [-1.913, 2.75, -11.602], [-5.775, 2.835, -11.591], [-3.808, 4.179, -11.61], [-7.731, 4.155, -11.576], [-11.51, 4.016, -11.454], [-5.786, 1.411, -9.676], [-1.901, 1.366, -9.677], [-9.616, 1.369, -9.658], [-3.853, 5.514, -9.646], [-7.703, 5.453, -9.622], [-11.532, 5.44, -9.58], [-1.922, 2.739, -7.738], [-9.621, 2.735, -7.727], [-5.773, 2.732, -7.72], [-3.851, 4.104, -7.738], [-7.692, 4.097, -7.696], [-11.553, 4.088, -7.666], [0.002, 0.014, -5.765], [-1.929, 1.372, -5.796], [-7.701, 0.007, -5.775], [-9.627, 1.37, -5.788], [-3.848, -0.001, -5.79], [-5.772, 1.367, -5.787], [-9.634, 2.725, -3.854], [0.0, 4.088, -3.854], [-5.781, 2.725, -3.854], [-7.708, 4.088, -3.854], [-1.927, 2.725, -3.854], [-3.854, 4.088, -3.854], [-7.708, 0.0, -1.927], [-9.634, 1.362, -1.927], [-3.854, 0.0, -1.927], [-5.781, 1.362, -1.927], [0.0, 0.0, -1.927], [-1.927, 1.362, -1.927], [-5.781, 2.725, 0.0], [-7.708, 4.088, 0.0], [-1.927, 2.725, 0.0], [-3.854, 4.088, 0.0], [-9.634, 2.725, 0.0], [0.0, 4.088, 0.0], [-3.854, 0.0, 1.927], [-5.781, 1.362, 1.927], [0.0, 0.0, 1.927], [-1.927, 1.362, 1.927], [-7.708, 0.0, 1.927], [-9.634, 1.362, 1.927], [-1.927, 2.725, 3.854], [-3.854, 4.088, 3.854], [-9.634, 2.725, 3.854], [0.0, 4.088, 3.854], [-5.781, 2.725, 3.854], [-7.708, 4.088, 3.854], [-0.017, 0.007, 5.777], [-1.943, 1.37, 5.792], [-7.708, 0.009, 5.768], [-9.644, 1.361, 5.772], [-3.862, -0.005, 5.789], [-5.781, 1.368, 5.796], [-11.584, 4.092, 7.697], [-7.714, 4.08, 7.671], [-3.874, 4.1, 7.733], [-1.944, 2.728, 7.737], [-9.656, 2.739, 7.689], [-5.792, 2.723, 7.744], [-11.574, 5.435, 9.637], [-3.887, 5.503, 9.646], [-7.727, 5.438, 9.581], [-1.941, 1.367, 9.673], [-9.652, 1.341, 9.582], [-5.828, 1.403, 9.718], [-11.548, 4.028, 11.532], [-3.867, 4.146, 11.576], [-1.939, 2.717, 11.623], [-9.6, 2.633, 11.538], [-7.816, 4.176, 11.553], [-5.849, 2.861, 11.641], [-4.082, 0.276, 13.34], [-8.463, 0.526, 13.025], [-11.261, 5.151, 13.518], [-1.752, 1.616, 13.858], [-10.517, 2.108, 13.984], [-3.791, 3.256, 14.262], [-6.104, 2.102, 14.114], [-6.427, 4.822, 14.674], [-9.125, 4.134, 15.226], [-8.375, 1.527, 15.474], [-0.268, 3.864, 15.732], [-2.736, 5.148, 15.977], [-0.343, 1.088, 16.053], [-2.763, 2.39, 16.525], [-5.063, 1.08, 16.501], [-5.051, 3.875, 16.961], [-7.624, 4.988, 17.324], [-7.17, 2.28, 17.708], [-9.797, 1.255, 17.704], [-9.934, 3.929, 17.961], [-0.686, 5.307, 18.377], [-0.652, 2.601, 18.417], [-2.966, 4.037, 18.756], [-3.026, 1.252, 19.186], [-5.612, 5.717, 19.168], [-5.144, 2.985, 19.831], [-7.761, 3.964, 20.007], [-7.972, 1.232, 20.094], [-10.252, 5.279, 20.466], [-10.272, 2.559, 20.457], [-0.997, 1.157, 20.934], [-1.144, 3.911, 21.202], [-3.727, 4.924, 21.365], [-3.245, 2.193, 22.007], [-5.9, 1.173, 21.919], [-6.03, 3.949, 22.258], [-8.328, 5.311, 22.65], [-8.378, 2.59, 22.567], [-10.649, 3.976, 22.924], [-10.826, 1.288, 23.127], [-1.846, 5.7, 23.495], [-1.276, 2.937, 24.166], [-3.958, 3.925, 24.181]]}}], "notes_on_the_results": {"notes": ["the search could add or remove atoms at the chemical potentials given, as if from a reservoir, and the interface energy includes what that gained; had the two crystals been their only source, with pure elements left over, the same cells would give 0.88 J/m², or less if those elements reacted in turn"]}, "run_times": ["structure search with the learned potential PET-MAD, 3 runs (135 to 138 atoms): 718 to 967 s each on 16 vCPUs (AMD EPYC).", "r²SCAN relaxation in our DFT code, 3 runs (135 to 138 atoms): 211 to 470 s each on 16 vCPUs (AMD EPYC, Intel Xeon).", "r²SCAN single point in our DFT code (136 atoms): 568 s on 16 vCPUs (AMD EPYC).", "r²SCAN single point in our DFT code, 2 runs (135 to 138 atoms): 227 to 261 s each on 16 vCPUs (AMD EPYC, Intel Xeon)."]}